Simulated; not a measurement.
{"formula": "Ca2FeIrO6", "space_group": "P2_1/c", "property": "refractive index and optical absorption", "method": {"name": "r²SCAN+U by independent particles, moved to HSE06's gap, without excitons, local fields, phonons or spin–orbit coupling", "program": "dft", "known_error": "We have no test on magnets, and in our tests on 54 other crystals with direct gaps over 1.2 eV, it missed the refractive index measured below the gap by 3% on average."}, "notes": ["Spin–orbit coupling, which is left out, may change the gap and this spectrum.", "The onsets share the error of HSE06's gap. In our tests on 44 magnetic insulators of 3d metals, HSE06 missed the measured gap, mostly an edge of absorption, by 0.7 eV on average, and was usually too wide.", "The remaining notes are on the crystal's structure and ground state.", "The magnetic orders were compared without spin–orbit coupling, which is strong on Ir, and can change which is lowest.", "r²SCAN+U can choose the wrong magnetic order, or give one to a crystal that really has none."], "caution": "Some of these results are doubtful; see the notes after them.", "structure": {"cell": {"a": 5.367, "b": 5.506, "c": 9.41, "beta": 125.14}, "sites": [["Ca", "4e", 0.2594, 0.0543, 0.7477], ["Fe", "2a", 0, 0, 0], ["Ir", "2d", 0.5, 0, 0.5], ["O", "4e", 0.1614, 0.0254, 0.2498], ["O", "4e", 0.2492, 0.7035, 0.0475], ["O", "4e", 0.3536, 0.2107, 0.045]], "relaxed_in": "r²SCAN+U (U = 2.5 eV on Fe)", "starting_structure": "a calculated one from the Materials Project"}, "values": {"refractive_index_at_long_wavelengths": 3.05, "electronic_permittivity": 9.28, "refractive_index_at_589_nm": 1.67, "refractive_index_at_589_nm_by_polarisation": {"at 21° from c": 1.45, "at 19° from a": 1.58, "at 15° from b": 2.26}, "birefringence_at_long_wavelengths": 0.486, "birefringence_at_589_nm": 0.816, "abbe_number": null, "onset_of_direct_absorption_at_1_per_μm_eV": 1.44, "onset_above_band_gap_eV": 0.12, "onset_of_direct_absorption_at_10_per_μm_eV": 1.45, "direct_absorption_at_589_nm_per_μm": 32, "efficiency_of_an_ideal_solar_cell_0.5_μm_thick_by_direct_absorption_percent": 29.1}, "ground_state": {"method": "r²SCAN+U", "program": "dft", "energy_above_hull_meV_per_atom": 3, "magnetic_order": "antiferromagnetic"}, "notes_on_the_results": {"notes": ["Every transition is moved up by 1.14 eV, which makes the least direct gap 1.44 eV, as in HSE06. The band gap in HSE06 is 1.32 eV, and without phonons nothing is absorbed between the two.", "The transition across r²SCAN+U's least direct gap is weak: its Kane energy 2|p|²/m is 0.05 eV, as a mean over polarisations. No transition at that point up to 3.0 eV higher has a mean Kane energy of 1 eV. But absorption is strong just above that gap, so the transition across the least direct gap doesn't describe the edge.", "The polarisations' onsets lie close together: their spread, from where one reaches 1 per μm to where all do, is 0.03 eV.", "Up to 8 eV, the mean ε₂, smoothed by 0.1 eV, has peaks of 19 at 1.6 eV, 5.0 at 2.4 eV, 5.7 at 3.8 eV and 4.6 at 5.3 eV.", "Light of 589 nm lies above the direct gap, so the index there is the real part of a complex one, which we haven't tested and which can change fast with the wavelength. The mean index doesn't rise from 656 nm to 486, where it is 1.91 and 1.41, so it has no Abbe number.", "Sunlight (AM1.5G) offers 35.5 mA/cm² above the band gap of 1.32 eV, of which a film 500 nm thick on a mirror, with no reflection at its front, absorbs 31.1 by direct transitions. With only the radiative loss of a perfect absorber with that gap, a film's efficiency would be 29.1%. That is as uncertain as the absorption near the edge.", "The shift exceeds the gap that it corrects, so the strength of the absorption near the edge is uncertain. Where that absorption is strong, the index is uncertain too, even at long wavelengths. In a magnet one shift for all transitions is crude, and those within an ion's own shell, which colour many such crystals, are missing. Its magnetic order, with its orbitals, has less symmetry than the given structure, and so adds to any difference between polarisations. Domains, or warmth, would average that part out. If p, d or f levels of Ir form a band edge, spin–orbit coupling mixes them, which can brighten a weak or forbidden transition, though not one that parity forbids.", "HSE06 can hold up moments and open a false gap in a compound of a 4d or 5d metal that is really a metal, as many ruthenates and molybdates are.", "The remaining notes are on the crystal's structure and ground state.", "In its magnetic order, a distortion shifts atoms by up to 0.03 Å, which is averaged out in the structure that is given.", "The ground state's band edges weren't searched for again with spin–orbit coupling, so its gap with that may be too wide.", "The crystal has moments on Ir, which has no U, and in our tests on such compounds so narrow a gap in r²SCAN+U was typically a seventh of HSE06's."]}, "run_times": {"this_property": ["HSE06 single point with band energies (40 atoms, 16 k-points, bands at 1 k-point, spin-polarised): 90 s on 32 vCPUs (AMD EPYC).", "r²SCAN+U single point with independent-particle optics (40 atoms, 240 k-points, 120-point k-mesh for the optics, 363 bands, k·p interpolation between the k-points, spin-polarised): 12 min on 16 vCPUs (AMD EPYC).", "r²SCAN+U single point with independent-particle optics (40 atoms, 240 k-points, 1 k-point for the optics, 125 empty bands, spin-polarised): 29 min on 16 vCPUs (AMD EPYC).", "Together these used 12 vCPU-hours."]}}